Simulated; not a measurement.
{"material": "Pm-3m LuPd(111) on P4/mmm CoPt(101)", "family": "joints between two conductors", "design": {"substrate": "CoPt", "film": "LuPd", "fit": 1}, "method": "One abrupt interface between two stoichiometric slabs in vacuum, at 0 K, with the film strained to the substrate. Indices are on the axes of each space group's standard setting. Each crystal was relaxed beforehand in r²SCAN+rVV10 in VASP. The learned potential PET-MAD ranked its faces and endings, and with D3 chose the arrangement, and but for magnetic metals and some other magnets set the film's thinning and inner displacements and each slab's far face, which DFT holds as they are. r²SCAN+rVV10 in our DFT code (PAW, 480 eV, dipole correction) relaxed up to 6 Å on each side of the interface, and the same atoms of each slab alone, for up to three pairs of endings. The values are those of the pair with the highest work of separation less the cost of its two cuts, which is the potential's less what the bare slabs gain in DFT.", "check_against_measurements": {"summary": "The works were compared with published values for 30 pairs. The 6 pairs of solid elements, whose values rest on estimated surface energies, were 0.27 J/m² off (root mean square), but the 24 of a metal on a carbide, nitride or boride, mostly measured as liquid drops and then raised by 28% (the median by which the solid metals' calculated surface energies exceed their liquids' measured surface tensions), were 1.3 J/m² too high on average, and their differences hardly beat predicting none (1.15 against 1.26 J/m²). The work functions of 41 faces, nearly all of elements, were 0.31 eV off, and 0.11 eV too low on average. Works between other compounds, and the distance, are unchecked. About a fifth of the library was added after this comparison: most of its magnets, ordered alloys and semimetals, every crystal of over 24 atoms, and those with Pr, Nd or a noble gas.", "properties": {"work of separation": {"bar": "missed, with an error in a change of 1.18 J/m², against a bar of 0.45 and 1.44 for predicting no change", "least_change_taken_as_resolved": "1.45 J/m²"}, "contact potential": {"bar": "missed, with an error in a change of 0.41 eV, against a bar of 0.30 and 0.82 for predicting no change", "least_change_taken_as_resolved": "0.45 eV"}}}, "known_limit": "Where our DFT code holds a lanthanide's 4f shell in the core, it uses pslibrary's PAW files with an added f projector. That projector was set by agreement with VASP, so a repeat in VASP isn't wholly independent.", "warnings": ["The 4f electrons of Lu are held in the core, as for a trivalent atom, by pslibrary's PAW files with an added f projector that was set by agreement with VASP.", "Nothing tests how far the two crystals would react in time, or whether this interface could be grown. Other faces, endings or oxygen contents can give very different values."], "substrate": {"formula": "CoPt", "space_group": "P4/mmm", "lattice_lengths_A": [2.672, 2.672, 3.711], "face": "(101)", "cells_in_the_ending": 1, "outer_planes_before_relaxing": "CoPt, CoPt at 2.2 Å", "on_the_relaxed_bare_face": "each element's outermost atom lies at a depth of 0.0 Å for Pt and 0.1 Å for Co", "bare_work_function_eV": 5.13}, "film": {"formula": "LuPd", "space_group": "Pm-3m", "lattice_lengths_A": [3.395, 3.395, 3.395], "face": "(111)", "cells_in_the_ending": 1, "outer_planes_before_relaxing": "Pd, Lu at 1.0 Å, Pd at 2.0 Å, Lu at 2.9 Å", "on_the_relaxed_bare_face": "each element's outermost atom lies at a depth of 0.0 Å for Pd and 0.5 Å for Lu", "note": "The lattice lengths are the unstrained crystal's, and the bare levels the strained film's.", "bare_work_function_eV": 3.95}, "fit": "2 cells of LuPd(111) on 3 of CoPt(101), with [10-1] along [10-1], in 36.7 Å² and 60 atoms; the film is strained by −3.6% and −4.8% in the plane and +5.1% along its normal", "values": {"work_of_separation_J_per_m2": 3.23, "shortest_distance_across_A": 2.62, "contact_potential_eV": -1.18}, "standard_errors": {}, "definitions": {"work_of_separation_J_per_m2": "The energy to part the interface into two relaxed slabs, with the film still strained.", "shortest_distance_across_A": "The shortest distance between an atom of the substrate and one of the film.", "contact_potential_eV": "The film's work function less the substrate's, on the bare faces that join."}, "search": ["the learned potential PET-MAD, with D3's dispersion, relaxed 32 placings of 2 pairs of endings, and has a work of separation of 4.06 J/m² for this one", "CoPt ends, before relaxing and in one cell of its face, in CoPt, CoPt at 2.2 Å", "LuPd ends, before relaxing and in one cell of its face, in Pd, Lu at 1.0 Å, Pd at 2.0 Å, Lu at 2.9 Å", "CoPt's (101) is (111) on the fcc-like axes that are often used for it", "the potential has no spin, and was given Ni in place of Co", "in the search, ferromagnetic CoPt kept its bulk's structure throughout"], "other_endings": ["in the same DFT with LuPd ending in Lu, Pd at 1.0 Å, Lu at 2.0 Å, Pd at 2.9 Å, which ranks 0.18 J/m² behind: contact potential −2.42 eV and work of separation 3.05 J/m², with a bare work function of 2.71 eV for LuPd and Lu–Pt nearest across (its joined cell's furthest atom, of Pd, moved 0.86 Å)"], "bonding": "shortest distance across 2.62 Å (Pd–Co, the film's atom first); contacts within 1.17 times their covalent radii and 0.7 Å of both atoms' shortest: Pd–Co 8.2 per nm² at 2.62–2.63 Å, Pd–Pt 8.2 per nm² at 2.71–2.75 Å, Lu–Pt 8.2 per nm² at 2.80–2.83 Å, Lu–Co 8.2 per nm² at 2.98–3.08 Å", "structure": {"cell_A": [[0.0, 4.573, 0.0], [-8.016, 0.0, 0.0], [0.0, 0.0, 38.4]], "symbols": "Co Pt Co Pt Co Pt Co Pt Co Pt Co Pt Co Pt Co Pt Co Pt Co Pt Co Pt Co Pt Co Pt Co Pt Co Pt Co Pt Co Pt Co Pt Lu Pd Lu Pd Lu Pd Lu Pd Lu Pd Lu Pd Lu Pd Lu Pd Lu Pd Lu Pd Lu Pd Lu Pd", "substrate_atoms": 36, "positions_from_the_learned_potential_A": [[-5.34, 1.34, 7.29], [-4.01, 3.63, 7.29], [-5.34, 2.9, 9.46], [-4.01, 0.62, 9.46], [-5.34, 4.46, 11.63], [-4.01, 2.18, 11.63], [-5.34, 1.45, 13.79], [-4.01, 3.74, 13.79], [-5.34, 3.01, 15.96], [-4.01, 0.73, 15.96], [-5.34, 0.0, 18.13], [-4.01, 2.29, 18.13], [-2.67, 1.34, 7.29], [-1.34, 3.63, 7.29], [-2.67, 2.9, 9.46], [-1.34, 0.62, 9.46], [-2.67, 4.46, 11.63], [-1.34, 2.18, 11.63], [-2.67, 1.45, 13.79], [-1.34, 3.74, 13.79], [-2.67, 3.01, 15.96], [-1.34, 0.73, 15.96], [-2.67, 0.0, 18.13], [-1.34, 2.29, 18.13], [0.0, 1.34, 7.29], [-6.68, 3.63, 7.29], [0.0, 2.9, 9.46], [-6.68, 0.62, 9.46], [0.0, 4.46, 11.63], [-6.68, 2.18, 11.63], [0.0, 1.45, 13.79], [-6.68, 3.74, 13.79], [0.0, 3.01, 15.96], [-6.68, 0.73, 15.96], [0.0, 0.0, 18.13], [-6.68, 2.29, 18.13], [-6.65, 0.7, 31.11], [-3.97, 0.7, 30.02], [-5.31, 2.99, 29.05], [-6.65, 0.7, 28.15], [-3.97, 0.71, 27.0], [-5.31, 3.0, 25.98], [-6.66, 0.71, 24.97], [-3.98, 0.73, 23.95], [-5.3, 3.0, 22.98], [-6.66, 0.68, 22.01], [-3.98, 0.86, 20.51], [-5.34, 3.18, 20.3], [-2.64, 2.98, 31.11], [-7.98, 2.99, 30.02], [-1.3, 0.7, 29.05], [-2.64, 2.99, 28.15], [-7.98, 2.99, 27.0], [-1.3, 0.71, 25.98], [-2.63, 3.0, 24.97], [-7.98, 2.98, 23.87], [-1.33, 0.71, 22.94], [-2.66, 3.04, 21.98], [-7.99, 2.87, 20.56], [-1.34, 0.55, 20.24]], "relaxed_positions_A": [[-5.34, 1.34, 7.29], [-4.01, 3.63, 7.29], [-5.34, 2.9, 9.46], [-4.01, 0.62, 9.46], [-5.34, 4.46, 11.63], [-4.01, 2.18, 11.63], [-5.35, 1.44, 13.78], [-4.01, 3.73, 13.8], [-5.35, 2.99, 15.94], [-4.01, 0.74, 15.94], [-5.34, -0.05, 18.04], [-4.0, 2.32, 18.14], [-2.67, 1.34, 7.29], [-1.34, 3.63, 7.29], [-2.67, 2.9, 9.46], [-1.34, 0.62, 9.46], [-2.67, 4.46, 11.63], [-1.34, 2.18, 11.63], [-2.67, 1.44, 13.78], [-1.33, 3.73, 13.8], [-2.66, 3.01, 15.95], [-1.33, 0.73, 15.95], [-2.69, -0.05, 18.04], [-1.36, 2.32, 18.21], [0.0, 1.34, 7.29], [-6.68, 3.63, 7.29], [0.0, 2.9, 9.46], [-6.68, 0.62, 9.46], [0.0, 4.46, 11.63], [-6.68, 2.18, 11.63], [-0.0, 1.44, 13.78], [-6.68, 3.72, 13.79], [-0.01, 3.0, 16.01], [-6.69, 0.73, 15.93], [0.02, -0.02, 18.07], [-6.67, 2.25, 18.17], [-6.66, 0.7, 31.15], [-3.98, 0.71, 30.06], [-5.32, 2.99, 29.09], [-6.65, 0.71, 28.19], [-3.98, 0.71, 27.03], [-5.32, 3.0, 26.02], [-6.66, 0.71, 24.99], [-3.97, 0.74, 23.93], [-5.31, 3.02, 22.98], [-6.65, 0.68, 22.03], [-3.98, 0.91, 20.56], [-5.34, 3.25, 20.32], [-2.65, 2.99, 31.15], [-7.99, 2.99, 30.06], [-1.31, 0.71, 29.09], [-2.64, 2.99, 28.19], [-7.99, 3.0, 27.03], [-1.31, 0.72, 26.02], [-2.64, 3.0, 24.98], [-7.99, 2.97, 23.89], [-1.31, 0.7, 22.95], [-2.67, 3.04, 22.01], [-7.99, 2.81, 20.61], [-1.36, 0.47, 20.25]], "largest_force_eV_per_A": 0.074}, "run_times": ["structure search with the learned potential PET-MAD and D3 (60 atoms): 102 s on 16 vCPUs (AMD EPYC).", "r²SCAN+rVV10 relaxation of a slab in our DFT code, 7 runs (24 to 60 atoms): 67 to 8,201 s each on 16 vCPUs (Intel Xeon).", "r²SCAN+rVV10 single point of a slab in our DFT code, 4 runs (24 to 60 atoms): 73 to 10,684 s each on 16 vCPUs (Intel Xeon).", "r²SCAN+rVV10 relaxation of a slab in our DFT code (36 atoms): 92 s on 16 vCPUs (AMD EPYC).", "r²SCAN+rVV10 single point of a slab in our DFT code (36 atoms): 99 s on 16 vCPUs (Intel Xeon)."]}